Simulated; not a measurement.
{"formula": "Yb6RuO12", "space_group": "R-3", "property": "orbital make-up of the electronic states", "method": {"name": "r²SCAN, with Löwdin's projections of the states", "program": "our DFT code", "known_error": "In our tests on 61 crystals, our DFT code and VASP agreed within 0.05 eV on a centre and 1 point on a share nine times in ten, but another choice of orbitals often changes a share by 10 to 60% of itself, and typically moves a centre by 0.1 eV, or by 0.3 for an early metal's d and 0.7 for a metal's p."}, "notes": ["Our DFT code projects the states on free atoms' orbitals, made orthogonal by Löwdin's method, and our own script averages over energy, so counts and shares are approximate.", "A shell's centre is the mean energy of the middle 80% of its filled states, over all its element's atoms, and its marks are the means around their 10% and 90% points. Its count includes its share of the bonds, so a formally empty shell has one too.", "What a shell has below the lowest energy that is counted, as in the 2s bands of N, O and F, is left out, so its count can be short.", "Energies are from the Fermi level, and states are counted down to −12 eV. A shell may have gaps between its marks, so its centre is a mean and needn't be a level. Weight in a distant band can pull a mark far out, and the centre too.", "Densities of states are of both spins, and are converged to about 5%, except beside narrow peaks and in dips. Those at the Fermi level are averaged over about 0.1 eV, so beside a steep edge they take in its tail.", "The rest of the states lies in shells that aren't named, such as most elements' outer s, or in no orbital, as between the atoms. Most metals' empty p shells aren't projected on, so their neighbours' counts and shares take in part of that weight.", "The d shell of Yb is wide enough to take in part of the neighbours' states, so its weight in the filled states and at the Fermi level can be too high.", "These states are calculated without spin–orbit coupling, which would split Yb 4f.", "The remaining notes are on the crystal's structure and ground state.", "r²SCAN binds trivalent Yb too weakly, by about 0.6 eV for each Yb atom beyond its usual error, and divalent YbCl₂ by 0.4, in our tests against measurement. It also puts Yb's filled 4f levels too high, which narrows the gap of a compound of divalent Yb or closes it.", "The magnetic orders were compared without spin–orbit coupling, which is strong on Ru, and can change which is lowest.", "r²SCAN can give a metal moments that are too large, or that the real one lacks, and can choose the wrong order."], "caution": "The crystal's structure or ground state is in some doubt; see the notes after the results.", "structure": {"cell": {"a": 9.562, "c": 9.107}, "sites": [["Yb", "18f", 0.0466, 0.2579, 0.6495], ["Ru", "3a", 0, 0, 0], ["O", "18f", 0.0337, 0.2229, 0.4003], ["O", "18f", 0.042, 0.1942, 0.8897]], "relaxed_in": "r²SCAN", "starting_structure": "a guess, made by putting other elements into another crystal's structure, and relaxing or resizing it with learned potentials"}, "values": {"filled_shells": {"Yb 5d": {"electrons_per_atom": 1.2, "centre_eV": -3.11, "lower_mark_eV": -4.7, "upper_mark_eV": -1.3}, "Yb 4f": {"electrons_per_atom": 13.0, "centre_eV": -1.57, "lower_mark_eV": -2.7, "upper_mark_eV": -0.5}, "Ru 4d": {"electrons_per_atom": 5.5, "centre_eV": -3.98, "lower_mark_eV": -5.7, "upper_mark_eV": -0.3}, "O 2p": {"electrons_per_atom": 4.9, "centre_eV": -2.5, "lower_mark_eV": -4.5, "upper_mark_eV": -0.8}}, "states_at_the_fermi_level_per_eV_per_atom": 0.47, "mean_states_per_eV_per_atom_in_ranges_from_the_fermi_level": {"−1.5 to 0 eV": 1.71, "−0.3 to 0 eV": 0.88, "0 to 0.3 eV": 0.18, "0 to 1.5 eV": 0.25}, "shares_at_the_fermi_level_percent": {"Yb 4f": 58, "O 2p": 37, "Ru 4d": 3, "Yb 5d": 1, "the rest": 2}, "states_at_the_fermi_level_per_eV_per_atom_of_its_element": {"Yb 5d": 0.021, "Yb 4f": 0.86, "Ru 4d": 0.25, "O 2p": 0.27}}, "ground_state": {"method": "r²SCAN", "program": "our DFT code", "energy_above_hull_meV_per_atom": 0, "magnetic_order": "ferromagnetic", "kind_of_order_is_decided_in_this_method": false}, "notes_on_the_results": {"notes": ["Within 1.5 eV of the Fermi level the density of states, per eV and atom and averaged over about 0.1 eV, is highest (2.76) at the lower end of that range. Unaveraged, it is under 0.002, as in a gap or a very light band, from about +1.03 to +1.53 eV.", "The remaining notes are on the crystal's structure and ground state.", "The magnetic order is undecided, since the lowest states are too close to rank with confidence.", "The ground state's Fermi level lies about 0.2 eV below a gap of about 0.4 eV, with 1 hole between them for every 19 atoms.", "With an open 4f shell on Yb, the crystal may really have a gap: in our tests r²SCAN left none in NaYbS₂, to which HSE06 gave 2.2 eV."]}, "run_times": {"this_property": ["Our DFT code, r²SCAN single point with density of states (19 atoms, 6×6×6 k-mesh, 11×11×11 k-mesh for the density of states, spin-polarised): 3.8 min on 16 vCPUs (Intel Xeon)."]}}